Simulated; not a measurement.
{"formula": "K2NaAsI6", "space_group": "R3", "property": "orbital make-up of the electronic states", "method": {"name": "r²SCAN+rVV10, with Löwdin's projections of the states", "program": "our DFT code", "known_error": "In our tests on 61 crystals, our DFT code and VASP agreed within 0.05 eV on a centre and 1 point on a share nine times in ten, but another choice of orbitals often changes a share by 10 to 60% of itself, and typically moves a centre by 0.1 eV, or by 0.3 for an early metal's d and 0.7 for a metal's p."}, "notes": ["Our DFT code projects the states on free atoms' orbitals, made orthogonal by Löwdin's method, and our own script averages over energy, so counts and shares are approximate.", "A shell's centre is the mean energy of the middle 80% of its filled states, over all its element's atoms, and its marks are the means around their 10% and 90% points. Its count includes its share of the bonds, so a formally empty shell has one too.", "Energies are from the valence-band top, and states are counted down to −17 eV. A shell may have gaps between its marks, so its centre is a mean and needn't be a level. Weight in a distant band can pull a mark far out, and the centre too.", "The shares of the highest filled and the lowest empty state are means over any states that are degenerate with them. Those within 0.3 eV can differ, since a flatter band nearby can outweigh that state.", "The rest of the states lies in shells that aren't named, such as most elements' outer s, or in no orbital, as between the atoms. Most metals' empty p shells aren't projected on, so their neighbours' counts and shares take in part of that weight.", "These states are calculated without spin–orbit coupling, which would split I 5p.", "The remaining notes are on the crystal's structure and ground state.", "The gap of a halide in r²SCAN+rVV10 is typically 25 to 35% too narrow, by our tests.", "With spin–orbit coupling a gap in r²SCAN+rVV10 is usually too narrow, so it needn't be nearer the real one than the gap without."], "values": {"filled_shells": {"K 3p": {"electrons_per_atom": 6.0, "centre_eV": -12.86, "lower_mark_eV": -12.9, "upper_mark_eV": -12.8}, "As 4s": {"electrons_per_atom": 2.0, "centre_eV": -9.83, "lower_mark_eV": -12.9, "upper_mark_eV": -2.1}, "As 4p": {"electrons_per_atom": 2.6, "centre_eV": null, "lower_mark_eV": null, "upper_mark_eV": -2.5}, "I 5p": {"electrons_per_atom": 5.4, "centre_eV": -1.14, "lower_mark_eV": -3.0, "upper_mark_eV": -0.3}}, "shares_within_0.3_eV_of_the_valence_band_top_percent": {"I 5p": 95, "As 4s": 4, "the rest": 1}, "shares_within_0.3_eV_of_the_conduction_band_bottom_percent": {"As 4p": 49, "I 5p": 32, "the rest": 18}, "shares_of_the_highest_filled_state_percent": {"I 5p": 93, "As 4s": 6, "As 4p": 1, "the rest": 1}, "shares_of_the_lowest_empty_state_percent": {"As 4p": 49, "I 5p": 28, "the rest": 23}}, "structure": {"cell": {"a": 8.37, "c": 19.314}, "sites": [["K", "3a", 0, 0, 0], ["K", "3a", 0, 0, 0.4888], ["Na", "3a", 0, 0, 0.2294], ["As", "3a", 0, 0, 0.7257], ["I", "9b", 0.0214, 0.4235, 0.4758], ["I", "9b", 0.0891, 0.7279, 0.3067]], "relaxed_in": "r²SCAN+rVV10", "starting_structure": "a calculated one from the Alexandria database"}, "ground_state": {"method": "r²SCAN+rVV10", "program": "our DFT code", "energy_above_hull_meV_per_atom": 47, "magnetic_order": "none"}, "notes_on_the_results": {"notes": ["Part of As 4p lies far down, among the s bands, which pull its lower mark down to −9.4 eV, and can pull its centre too, which comes out at −3.81 eV, so neither is given as a value.", "The highest energy at which K 3p holds most of the states is −12.78 eV, with no empty range between that and the next filled states."]}, "run_times": {"this_property": ["Our DFT code, r²SCAN+rVV10 single point with density of states (10 atoms, 4×4×4 k-mesh, 8×8×8 k-mesh for the density of states): 56 s on 16 vCPUs (Intel Xeon)."]}}